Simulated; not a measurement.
{"material": "amorphous B₅₇N₃₈H₅ at 3.420 g/cm³", "nominal_atomic_percent": {"B": 57.0, "H": 5.0, "N": 38.0}, "how_its_cells_were_made": "Learned potentials (NEPs) cooled 6 melts of about 103 atoms (starting temperature 4000 K) at 35 to 560 K/ps, at the stated density. Of several coolings of each, the amorphous one of lowest energy was annealed by the learned potential PET-MAD. The amorphous ones were 5 from NEP89. VASP, in r²SCAN+rVV10 without spin, then relaxed each glass's atoms at 0 K. Springs hindered gas molecules from forming while it was hot. The density is an input. So fast a quench leaves far more dangling bonds than a real film has, and the composition may really crystallise or unmix.", "remarks": ["Some of these results are doubtful; see the notes after them."], "cell": "Number 2 of 5. One cell's values scatter about the glass's.", "atoms_in_the_cell": {"B": 58, "H": 5, "N": 39}, "structure": {"method": "A learned potential's quench, last relaxed in r²SCAN+rVV10 by our DFT code.", "cubic_cell_side_angstrom": 8.302, "positions_angstrom": {"B": [[0.47, 8.05, 5.57], [2.79, 6.04, 8.08], [7.58, 1.02, 7.21], [2.99, 5.31, 3.66], [0.12, 5.69, 5.67], [3.81, 3.86, 1.7], [1.57, 2.69, 1.86], [5.13, 3.87, 7.49], [1.75, 5.12, 1.69], [7.36, 6.94, 7.6], [7.8, 4.17, 1.65], [7.57, 1.65, 1.98], [5.79, 1.42, 7.62], [7.45, 8.02, 3.4], [2.11, 4.4, 5.84], [5.14, 6.94, 3.1], [4.91, 7.08, 7.42], [3.01, 2.88, 3.85], [2.42, 6.7, 5.63], [6.3, 4.04, 0.61], [6.51, 4.49, 5.62], [4.81, 4.85, 0.74], [0.71, 1.7, 4.01], [0.95, 6.39, 3.67], [7.73, 2.38, 0.23], [0.7, 5.15, 7.93], [3.67, 1.24, 1.97], [5.28, 2.57, 5.51], [3.45, 6.66, 2.81], [2.15, 1.91, 6.01], [4.17, 0.53, 7.97], [8.21, 6.61, 1.46], [3.92, 7.03, 1.28], [7.16, 5.56, 3.56], [6.77, 1.11, 0.55], [0.83, 4.1, 3.77], [6.36, 7.07, 5.38], [0.24, 2.45, 7.13], [5.44, 1.15, 3.48], [3.6, 7.82, 6.71], [4.75, 6.95, 4.7], [7.17, 3.5, 7.2], [2.27, 1.12, 8.25], [4.07, 2.07, 8.28], [5.01, 4.61, 3.87], [6.05, 8.16, 1.33], [1.18, 0.36, 1.89], [6.2, 5.49, 1.43], [6.93, 3.08, 3.74], [2.88, 0.38, 4.26], [7.04, 1.14, 5.41], [1.42, 8.01, 7.89], [2.43, 3.54, 8.02], [3.78, 2.65, 6.09], [2.34, 6.61, 1.32], [8.11, 3.33, 5.78], [5.81, 2.59, 1.37], [4.47, 5.43, 5.32]], "H": [[3.38, 1.4, 6.24], [4.3, 6.73, 6.43], [5.75, 5.67, 6.91], [2.54, 7.75, 3.3], [5.1, 0.53, 5.39]], "N": [[1.55, 2.8, 3.36], [5.64, 1.26, 4.96], [5.93, 2.69, 6.93], [2.98, 5.41, 5.23], [4.33, 2.44, 1.36], [0.12, 2.79, 1.44], [5.85, 5.6, 2.91], [7.75, 4.22, 3.17], [1.06, 7.51, 1.07], [2.36, 3.78, 1.24], [6.01, 8.15, 2.84], [1.59, 5.2, 3.21], [0.13, 8.11, 7.12], [0.73, 4.37, 5.27], [5.88, 3.62, 4.59], [2.18, 1.32, 1.49], [0.16, 0.77, 2.86], [5.32, 4.88, 6.44], [6.34, 2.18, 2.73], [6.85, 6.82, 0.83], [6.17, 7.22, 6.85], [3.54, 7.78, 5.19], [7.44, 8.13, 4.9], [4.31, 6.12, 0.1], [7.09, 5.75, 5.03], [2.01, 4.75, 7.39], [3.77, 4.04, 3.24], [4.44, 0.07, 1.09], [1.54, 0.9, 5.02], [2.68, 3.1, 5.33], [3.74, 1.39, 3.47], [8.05, 6.7, 2.98], [2.38, 7.09, 7.1], [8.16, 5.79, 7.11], [7.8, 2.28, 4.71], [1.07, 6.79, 5.06], [1.69, 2.29, 7.43], [3.78, 3.19, 7.47], [0.4, 5.2, 1.07]]}}, "density": {"method": "It's an input.", "g_per_cm3": 3.42}, "pressure": {"method": "The static pressure at that density, in r²SCAN+rVV10 by our DFT code.", "known_error": "It was within 1.5 GPa of VASP's in 19 films. It depends on the quench, and isn't a prediction of a deposited film's stress.", "caution": "Some of these results are doubtful; see the notes after them.", "gpa": 41.6, "notes_on_the_results": {"caution": ["At this density the quenched network is strongly compressed, so the values below aren't those of a film that is free of stress."]}}, "thermal_conductivity": {"method": "Calculated by the harmonic theory of Allen and Feldman, in r²SCAN+rVV10 without spin, by our plane-wave PAW DFT code. That relaxed the cell's atoms again at its volume, to 0.003 eV/Å, and found its force constants by perturbation theory, at 500 eV and the k-point (¼, ¼, ¼). They were interpolated to 4×4×4 wavevectors. The long-ranged forces of the Born charges are left out in this cell, where the filled and empty levels at that k-point, which may be a defect's, lie within 0.5 eV, and the levels there are smeared by 0.05 eV. A mode's diffusivity sums its couplings to the others by the heat flux, and we gave that sum's delta function a Gaussian's standard deviation of 2.9 meV, which is four spacings of the lower half of the modes. The modes have Bose–Einstein statistics, and the structure is frozen at every temperature. Anharmonicity, the long free paths of sound waves, any electrons' heat and a film's interfaces are left out.", "known_error": "It failed its check, and can read far too low. For 17 films of silicon nitride, silicon and carbon at room temperature, it gave a median 0.7 of the measured value, and 0.4 to 1.0 for eight in ten. It told them apart no better than one constant does. Hydrogenated silicon came out at a third of the measured value, and a bulk diamond-like carbon at under a tenth. Three carbon films read 0.8 to 1.5 at room temperature, and 0.4 to 0.9 at 100 K.", "cautions": ["Some of these results are doubtful; see the notes after them."], "at_300_k_w_per_m_k": 2.64, "along_x_y_and_z_at_300_k_w_per_m_k": [2.58, 2.47, 2.87], "by_temperature_w_per_m_k": {"100 K": 0.555, "150 K": 1.11, "200 K": 1.68, "250 K": 2.2, "300 K": 2.64, "400 K": 3.3, "500 K": 3.74, "600 K": 4.02}, "notes_on_the_results": {"cautions": ["In this cell, the Bragg reflections are near or over our limit for a glass, so there may be some crystalline order.", "In this cell, halving or doubling the Gaussian changes the value at 300 K by 19%.", "In this cell, halving or doubling the Gaussian changes the value at 100 K by 52%."]}}, "notes_on_the_results": {"remarks": ["1 of the 6 melts ended with crystallites or stacked layers, and is left out."]}, "run_times": ["r²SCAN+rVV10 relaxation, perturbation theory and Allen–Feldman sums in our DFT code (102 atoms): 230 s on 16 vCPUs (AMD EPYC)."]}